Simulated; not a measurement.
{"formula": "MgRh2Bi", "space_group": "I4/mmm", "property": "Bader charges", "method": {"name": "r²SCAN, with Bader's analysis of the density", "program": "our DFT code", "known_error": "In our tests on over 100 crystals, our DFT code's and VASP's mean charges of an element differed by 0.01 e in the median, and by about 0.3 e at most, in perchlorates, where our DFT code's match a calculation with all the electrons."}, "notes": ["A Bader charge is not an oxidation state: in a salt it's usually smaller, and in an alloy it also counts how the atoms share the space.", "Our own script averages the atoms' charges, and gives any maximum of the density on a bond between two like atoms of a non-metal or metalloid to those atoms.", "Electrons between the atoms, as in an electride, count as an atom's unless the density has a maximum there.", "The values leave out spin–orbit coupling."], "structure": {"cell": {"a": 4.33, "c": 7.167}, "sites": [["Mg", "2a", 0, 0, 0], ["Rh", "4d", 0, 0.5, 0.25], ["Bi", "2b", 0, 0, 0.5]], "relaxed_in": "r²SCAN", "starting_structure": "a calculated one from the Alexandria database"}, "values": {"mean_charges_e": {"Mg": 1.61, "Rh": -0.92, "Bi": 0.23}, "mean_basin_volumes_Å3": {"Mg": 5.5, "Rh": 20.6, "Bi": 20.5}}, "ground_state": {"method": "r²SCAN", "program": "our DFT code", "energy_above_hull_meV_per_atom": 79, "magnetic_order": "none"}, "run_times": {"this_property": ["Our DFT code, r²SCAN single point with Bader charges (4 atoms, 15×15×15 k-mesh): 16 s on 4 vCPUs (AMD EPYC)."]}}